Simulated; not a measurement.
{"formula": "Ca2Au2Zn3", "space_group": "C2/m", "property": "relaxed structure and formation energy", "method": {"name": "r²SCAN", "program": "our DFT code", "known_error": "On alloys and other crystals with few anions or none in our tests, it missed measured formation enthalpies by 0.05 eV per atom and volumes by 1.5% on average. Its competing phases and elements may have used any of our builds. Put on one zero, their energies agreed within 0.13 meV per atom in nine of ten, but about one magnetic run in fifty ended in another state."}, "notes": ["A learned potential took the relaxation's first steps, and DFT finished it. No distortion of lower symmetry was looked for, except any that an order of spins or orbitals brings, so the crystal may be unstable against one.", "The values with spin–orbit coupling rest on a further run, with no atom moved. All the others leave it out. In our tests on six compounds, our DFT code and VASP differed by 0.01 eV per atom on average in the coupling's effect on the formation energy.", "The hull is built from a list of measured and predicted phases of these elements, in the same method. Most of those were relaxed by a learned potential and then loosely by DFT, which in a few left the potential's cell as it was.", "In our tests the cohesive energies of 22 transition metals missed by 0.4 eV per atom on average, and a compound carries its elements' errors in proportion.", "The states at the Fermi level are averaged over about 0.1 eV.", "A label such as Zn1 counts that element's sites, in the structure's order.", "The formation energy is relative to fcc Ca, fcc Au and hcp Zn.", "Our list of phases has no other structure of this formula, so none was compared."], "values": {"formation_energy_eV_per_atom": -0.536, "energy_above_hull_meV_per_atom": 47, "cohesive_energy_eV_per_atom": 2.74, "band_gap_eV": 0.0, "states_at_fermi_level_per_eV_per_atom": 0.41, "unenhanced_sommerfeld_coefficient_mJ_per_K2_per_mol_of_atoms": 0.97, "density_g_per_cm3": 7.88, "volume_Å3_per_atom": 20.18, "magnetic_order": "none", "formation_energy_with_spin_orbit_eV_per_atom": -0.551, "band_gap_with_spin_orbit_eV": 0.0, "states_at_fermi_level_with_spin_orbit_per_eV_per_atom": 0.43, "dimensions_of_bonding": 3, "is_polar": false, "nearest_neighbours_Å": {"Au–Zn": 2.69, "Zn–Zn": 2.71, "Ca–Au": 2.99}, "neighbours": {"Ca": "4 Au (1 at 2.99, 2 at 3.05 and 1 at 3.14 Å), 8 Zn at 3.10 to 3.40 Å and 3 Ca (1 at 3.73 and 2 at 3.76 Å) [1 more Au at 3.72 Å]", "Au": "5 Zn (2 at 2.69, 1 at 2.72 and 2 at 2.73 Å), 4 Ca (1 at 2.99, 2 at 3.05 and 1 at 3.14 Å) and 1 Au at 3.25 Å", "Zn1": "2 Zn at 2.71 Å, 4 Au at 2.73 Å and 6 Ca (2 at 3.32 and 4 at 3.40 Å) [distorted icosahedron]", "Zn2": "3 Au (2 at 2.69 and 1 at 2.72 Å), 2 Zn at 2.71 and 2.83 Å and 5 Ca (2 at 3.10, 1 at 3.22 and 2 at 3.31 Å)"}, "lowest_mixture_of_other_formulas": [{"formula": "CaAuZn", "space_group": "Pnma", "share_of_atoms": 0.723, "formation_energy_eV_per_atom": -0.66, "structure_is_by_analogy": true}, {"formula": "Ca4Zn51", "space_group": "R-3", "share_of_atoms": 0.154, "formation_energy_eV_per_atom": -0.196, "structure_is_from": "the Materials Project"}, {"formula": "Ca3Au4Zn4", "space_group": "Immm", "share_of_atoms": 0.123, "formation_energy_eV_per_atom": -0.619, "structure_is_by_analogy": true}], "energy_above_that_mixture_meV_per_atom": 47}, "structure": {"cell": {"a": 10.24, "b": 4.377, "c": 6.851, "beta": 113.07}, "sites": [["Ca", "4i", 0.3514, 0, 0.233], ["Au", "4i", 0.3597, 0, 0.7801], ["Zn", "2a", 0, 0, 0], ["Zn", "4i", 0.113, 0, 0.4299]], "relaxed_in": "r²SCAN", "before_relaxation": {"source": "a calculated one from the Alexandria database", "space_group": "C2/m", "cell": {"a": 10.322, "b": 4.433, "c": 6.91, "beta": 112.44}, "sites": [["Ca", "4i", 0.3512, 0, 0.2313], ["Au", "4i", 0.3566, 0, 0.7758], ["Zn", "2a", 0, 0, 0], ["Zn", "4i", 0.1074, 0, 0.4284]]}}, "notes_on_the_results": {"notes": ["No lower state came from starting with parallel spins."]}, "run_times": {"relaxation_and_ground_state": ["The learned potential PET-MAD, first guess at the structure, which DFT may not use (7 atoms): 17 s on 4 vCPUs (AMD EPYC).", "Our DFT code, r²SCAN single point, 4 runs (7 atoms): from 6 s (240 k-points, light settings) to 19 s (240 k-points, spin-polarised, light settings) on 4 vCPUs (AMD EPYC), summing to 53 s.", "Our DFT code, r²SCAN single point (7 atoms, 672 k-points): 9 s on 16 vCPUs (AMD EPYC).", "Our DFT code, r²SCAN relaxation, 2 runs (7 atoms): 13 s (288 k-points, 7 steps) and 13 s (672 k-points, 6 steps) on 16 vCPUs (AMD EPYC).", "Our DFT code, r²SCAN single point with band energies (7 atoms, 360 k-points, bands at 424 k-points): 13 s on 16 vCPUs (AMD EPYC).", "Our DFT code, r²SCAN single point with density of states (7 atoms, 135 k-points, 1,080-point k-mesh for the density of states): 8 s on 16 vCPUs (AMD EPYC).", "Our DFT code, r²SCAN+SOC single point with density of states (7 atoms, 135 k-points, 1,080-point k-mesh for the density of states): 31 s on 16 vCPUs (AMD EPYC).", "Together these used 28 vCPU-minutes."]}}